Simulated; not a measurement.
{"material": "amorphous SiO₂/largely crystalline HfO₂ with an oxide layer of 75% Pm and 25% W", "family": "dipole layers between amorphous silica and largely crystalline hafnia", "design": {"dopant": "W", "codopant": "Pm", "share": 75}, "added_cations_1e14_per_cm2": {"Pm": 5.44, "W": 1.81}, "method": "Learned potentials made this structure. NEP89 quenched the two films, and PET-MAD relaxed them, and then, with every mass set to 25 u, melted the middle of the stack at 5000 K, held it at 3200 K for 4.5 ps, cooled it to 1400 K in 9 ps and then to 100 K, and relaxed it. r²SCAN in our DFT code at 500 eV (PAW, Γ point, dipole correction) then relaxed it for up to 12 steps, towards 0.12 eV/Å. Atoms tagged 0 stayed where the potentials put them, and those tagged 2 moved as one body. The undoped stacks' and crystalline oxides' values were calculated beforehand in our DFT code, with the same PAW files. A threshold shift is the vacuum step of a blank, which is the same stack with a layer of HfO₂, less this stack's. The learned potential is poor for open 4f shells, so it melted La in place of Pm, and only the DFT relaxation tells the two apart. There Pm is trivalent, with its 4f electrons held in the core, so their levels are left out of the gap.", "check_against_measurements": "This method missed its check: for six elements, differences between mean shifts were 0.32 V off, where 0.25 was allowed and predicting no change gives 0.44. That supports a large change's direction, and not its size. The other quantities are unchecked. No measured shift was compared for Pm. No measured shift was compared for W.", "limits": "There is no silicon channel, gate metal or fixed charge, and the layer was put at the interface by hand. The potentials have no explicit long-range electrostatics. PET-MAD's energies favour large dipoles more than r²SCAN's do, so it probably exaggerates differences between layers. The slab's free faces can set its gap. The melt's height is fixed by an assumed volume for each oxide, which the added thickness mostly repeats.", "note": "This is one small glass. Its step scatters from glass to glass by 0.6 to 1.2 V, depending on the layer, so only the mean of many is a prediction. A state's shares are as our DFT code divides it among the atoms, and another division would give other shares.", "caution": "Some of these results are doubtful; see the notes after them.", "zero_of_the_shifts": "The blank only adds HfO₂ to HfO₂, which should shift nothing, yet its vacuum step lies 0.26 ± 0.05 V from that of the stack with no layer, for an unknown cause. So the zero of these shifts is unsure by about that much, and those from the blank were mostly more negative than the measured ones.", "threshold_shift_of_all_cells_V": {"mean": -0.418, "standard_error": 0.075, "cells": 128, "mean_from_the_stack_with_no_layer": -0.153}, "r2SCAN": {"vacuum_step_hafnia_less_silica_eV": -0.911, "slab_gap_eV": 3.508, "highest_filled_state_shares": {"Si": 0.01, "O": 0.96, "Hf": 0.03, "Pm": 0.01, "W": 0.0}, "lowest_empty_state_shares": {"Si": 0.01, "O": 0.39, "Hf": 0.02, "Pm": 0.02, "W": 0.55}, "threshold_shift_V": -0.941, "largest_force_left_eV_per_angstrom": 0.082, "dopants": {"Pm": {"effective_coordination_number": 5.17, "oxygen_bond_angstrom": 2.349, "share_of_its_oxygens_on_Si": 0.38, "share_of_its_oxygens_on_Hf": 0.46}, "W": {"effective_coordination_number": 4.67, "oxygen_bond_angstrom": 1.84, "share_of_its_oxygens_on_Si": 0.3, "share_of_its_oxygens_on_Hf": 0.3}}, "Si_O_Si_bridges": 41, "oxygens_on_one_Si": 14, "O_O_bonds": 0}, "structure_from_the_learned_potentials": {"cell_angstrom": [10.5, 10.5, 30.0], "elements": "Si Si Si O O O O O Si O O O O O O O O O Si O Si O O O Si O O O O O Si O Si O O Si Si O Si Si Si O O O Si O O O Si O O Si O Si Si O O O O O O O O Si O O O Si Si O Si Si Hf O O Hf Hf O Hf O O O O O O Hf O Hf O Hf Hf O O Hf Hf O O O O Hf O O Hf O O O O Hf Hf Hf O Hf O O O O O Hf O O O O O Hf O Hf Hf O Hf O O O Hf O Hf O O O O O Hf O O O O Pm O O O Pm O O O O O O O Pm Pm O O Pm W O Pm O W", "tags": "10100011001001011011010010101011010110001111011001101101000110010101100012212221222112122222121212221112112111221111212111212122111122222121112111111111111111111111111", "positions_angstrom": [[5.974, 7.817, 11.44], [5.356, 6.507, 5.965], [5.434, 1.673, 9.298], [4.18, 5.397, 5.804], [1.628, 4.806, 5.732], [1.114, 8.47, 7.899], [10.073, 3.846, 20.545], [10.419, 5.167, 11.8], [8.049, 5.33, 6.177], [6.78, 2.412, 8.63], [7.094, 6.67, 11.507], [6.089, 2.103, 6.113], [2.906, 4.525, 8.028], [2.809, 2.726, 12.165], [0.042, 10.028, 6.1], [8.442, 2.153, 13.88], [5.105, 5.328, 9.49], [6.75, 5.894, 5.372], [3.534, 5.468, 9.185], [4.803, 0.444, 12.637], [1.043, 8.726, 6.307], [5.422, 8.051, 9.922], [2.514, 9.02, 5.748], [9.442, 9.755, 8.433], [0.985, 2.061, 9.348], [4.476, 9.098, 7.651], [4.731, 7.481, 12.47], [7.927, 3.803, 6.685], [6.681, 9.217, 11.893], [8.487, 1.21, 6.882], [9.944, 4.131, 10.733], [2.567, 2.238, 9.487], [0.017, 8.71, 9.057], [2.66, 8.221, 14.05], [3.513, 2.834, 6.091], [0.413, 10.426, 11.552], [8.608, 1.688, 12.35], [0.571, 7.324, 5.646], [4.574, 1.642, 6.464], [4.758, 7.742, 8.485], [6.021, 0.181, 11.678], [0.591, 1.196, 10.627], [5.695, 0.314, 10.077], [9.045, 2.902, 11.342], [0.358, 5.767, 6.086], [0.402, 3.532, 9.604], [0.484, 9.171, 10.531], [5.62, 6.753, 7.548], [9.351, 6.058, 8.611], [4.828, 2.778, 10.364], [8.857, 4.922, 9.686], [4.083, 9.208, 6.07], [2.899, 4.742, 10.507], [1.301, 9.109, 13.915], [9.804, 0.37, 7.304], [9.697, 7.368, 9.44], [4.896, 7.964, 5.346], [0.142, 5.61, 7.706], [4.504, 1.344, 8.069], [9.511, 0.322, 12.32], [9.281, 4.633, 14.794], [0.369, 1.413, 8.009], [4.37, 0.25, 5.647], [3.196, 3.138, 10.705], [9.456, 5.36, 5.35], [6.929, 5.347, 15.596], [3.315, 7.041, 8.652], [4.203, 7.679, 14.005], [7.535, 6.763, 16.193], [8.207, 6.273, 7.497], [3.06, 4.377, 6.405], [7.349, 2.369, 7.094], [9.321, 4.374, 16.798], [9.9, 5.166, 24.598], [6.403, 7.972, 24.653], [8.277, 10.414, 20.488], [1.153, 9.124, 24.222], [9.902, 10.416, 24.599], [8.15, 3.873, 24.227], [4.224, 6.184, 14.755], [1.152, 7.654, 22.832], [1.15, 5.129, 22.64], [2.9, 5.166, 24.594], [1.556, 10.185, 12.668], [4.758, 8.48, 19.967], [2.902, 1.29, 23.124], [6.938, 0.081, 16.502], [8.153, 9.123, 24.227], [6.398, 2.723, 24.654], [6.4, 1.287, 23.129], [1.151, 3.874, 24.222], [8.149, 2.402, 22.84], [6.379, 6.234, 21.036], [2.902, 6.54, 23.124], [8.104, 4.844, 20.475], [4.66, 10.379, 22.641], [2.77, 3.985, 20.215], [2.902, 7.976, 24.649], [4.657, 5.13, 22.642], [4.652, 3.873, 24.224], [2.198, 9.116, 19.51], [0.293, 3.386, 17.575], [1.139, 10.413, 20.552], [8.152, 7.653, 22.838], [8.097, 6.34, 19.203], [10.011, 9.134, 20.435], [8.15, 5.126, 22.644], [1.164, 5.191, 20.556], [6.307, 7.344, 19.29], [9.705, 7.664, 19.081], [4.654, 7.654, 22.836], [9.899, 1.287, 23.126], [10.074, 8.933, 17.558], [7.974, 7.745, 14.985], [8.444, 1.125, 18.888], [2.943, 0.861, 21.009], [8.151, 10.377, 22.644], [3.033, 7.325, 18.941], [6.401, 5.164, 24.601], [0.964, 10.081, 15.179], [6.405, 0.75, 20.913], [8.393, 3.788, 18.632], [1.15, 10.379, 22.64], [10.003, 2.407, 19.15], [9.904, 7.975, 24.65], [4.558, 4.802, 20.558], [4.655, 9.124, 24.224], [1.149, 2.402, 22.832], [5.199, 9.609, 16.567], [7.424, 4.495, 12.941], [5.766, 3.012, 14.517], [0.982, 1.036, 18.898], [6.403, 6.537, 23.128], [4.652, 2.404, 22.834], [9.901, 6.538, 23.125], [6.402, 10.414, 24.602], [2.903, 10.416, 24.592], [6.251, 3.758, 20.198], [2.899, 2.726, 24.648], [2.894, 6.436, 20.972], [4.62, 10.412, 20.383], [3.632, 8.471, 17.389], [9.902, 2.725, 24.651], [9.929, 1.157, 21.019], [2.733, 3.757, 15.286], [9.095, 6.458, 13.158], [6.489, 7.538, 17.195], [3.833, 0.407, 15.968], [4.886, 4.01, 17.026], [8.956, 9.73, 15.726], [4.884, 0.429, 18.497], [10.478, 8.246, 13.664], [7.964, 2.932, 16.258], [7.644, 8.848, 19.479], [8.963, 6.375, 16.954], [9.857, 6.337, 21.015], [4.688, 6.052, 18.989], [1.981, 10.207, 17.253], [6.487, 2.207, 18.041], [2.731, 5.864, 17.214], [1.014, 6.611, 19.035], [6.664, 4.472, 10.704], [3.724, 4.954, 16.083], [7.129, 1.372, 11.812], [3.593, 1.69, 14.012], [5.161, 8.648, 14.829], [7.401, 3.701, 14.575]]}, "structure_after_r2SCAN": {"cell_angstrom": [10.5, 10.5, 30.0], "elements": "Si Si Si O O O O O Si O O O O O O O O O Si O Si O O O Si O O O O O Si O Si O O Si Si O Si Si Si O O O Si O O O Si O O Si O Si Si O O O O O O O O Si O O O Si Si O Si Si Hf O O Hf Hf O Hf O O O O O O Hf O Hf O Hf Hf O O Hf Hf O O O O Hf O O Hf O O O O Hf Hf Hf O Hf O O O O O Hf O O O O O Hf O Hf Hf O Hf O O O Hf O Hf O O O O O Hf O O O O Pm O O O Pm O O O O O O O Pm Pm O O Pm W O Pm O W", "tags": "10100011001001011011010010101011010110001111011001101101000110010101100012212221222112122222121212221112112111221111212111212122111122222121112111111111111111111111111", "positions_angstrom": [[5.998, 7.764, 11.419], [5.356, 6.507, 5.965], [5.433, 1.67, 9.308], [4.18, 5.397, 5.804], [1.628, 4.806, 5.732], [1.114, 8.47, 7.899], [10.226, 3.74, 20.391], [10.339, 5.133, 11.781], [8.049, 5.33, 6.177], [6.78, 2.412, 8.63], [7.144, 6.628, 11.449], [6.089, 2.103, 6.113], [2.906, 4.525, 8.028], [2.88, 2.701, 12.195], [0.042, 10.028, 6.1], [8.438, 2.181, 13.798], [5.112, 5.323, 9.484], [6.75, 5.894, 5.372], [3.542, 5.463, 9.192], [4.811, 0.373, 12.651], [1.043, 8.726, 6.307], [5.435, 8.031, 9.912], [2.514, 9.02, 5.748], [9.442, 9.755, 8.433], [1.012, 2.053, 9.353], [4.476, 9.098, 7.651], [4.764, 7.392, 12.437], [7.927, 3.803, 6.685], [6.691, 9.172, 11.862], [8.487, 1.21, 6.882], [9.909, 4.097, 10.702], [2.593, 2.248, 9.506], [0.017, 8.71, 9.057], [2.673, 8.119, 14.002], [3.513, 2.834, 6.091], [0.434, 10.412, 11.553], [8.59, 1.657, 12.287], [0.571, 7.324, 5.646], [4.574, 1.642, 6.464], [4.758, 7.742, 8.485], [6.006, 0.127, 11.665], [0.64, 1.192, 10.641], [5.651, 0.295, 10.07], [8.982, 2.864, 11.248], [0.358, 5.767, 6.086], [0.407, 3.52, 9.598], [0.51, 9.172, 10.513], [5.62, 6.753, 7.548], [9.351, 6.058, 8.611], [4.875, 2.803, 10.372], [8.833, 4.894, 9.644], [4.083, 9.208, 6.07], [2.912, 4.735, 10.517], [1.292, 8.973, 13.864], [9.804, 0.37, 7.304], [9.696, 7.366, 9.437], [4.896, 7.964, 5.346], [0.142, 5.61, 7.706], [4.504, 1.344, 8.069], [9.516, 0.312, 12.284], [9.202, 4.621, 14.684], [0.369, 1.413, 8.009], [4.37, 0.25, 5.647], [3.233, 3.137, 10.734], [9.456, 5.36, 5.35], [6.867, 5.302, 15.524], [3.315, 7.041, 8.652], [4.224, 7.582, 13.974], [7.553, 6.678, 16.121], [8.207, 6.273, 7.497], [3.06, 4.377, 6.405], [7.349, 2.369, 7.094], [9.334, 4.279, 16.702], [10.034, 5.021, 24.508], [6.538, 7.828, 24.563], [8.414, 10.317, 20.396], [1.288, 8.979, 24.132], [10.036, 10.271, 24.509], [8.285, 3.728, 24.137], [4.261, 6.086, 14.712], [1.286, 7.509, 22.742], [1.285, 4.985, 22.55], [3.035, 5.021, 24.504], [1.544, 10.127, 12.688], [4.882, 8.403, 19.886], [3.036, 1.145, 23.034], [7.04, -0.013, 16.393], [8.288, 8.978, 24.137], [6.533, 2.578, 24.564], [6.535, 1.142, 23.039], [1.286, 3.729, 24.132], [8.284, 2.257, 22.75], [6.5, 6.096, 20.952], [3.037, 6.395, 23.034], [8.219, 4.712, 20.382], [4.795, 10.234, 22.551], [2.908, 3.877, 20.116], [3.037, 7.831, 24.559], [4.792, 4.985, 22.552], [4.787, 3.729, 24.134], [2.28, 9.003, 19.392], [0.319, 3.246, 17.379], [1.274, 10.325, 20.438], [8.287, 7.508, 22.748], [8.217, 6.22, 19.142], [10.139, 9.04, 20.376], [8.285, 4.982, 22.554], [1.305, 5.075, 20.464], [6.433, 7.252, 19.231], [9.823, 7.55, 19.058], [4.789, 7.509, 22.746], [10.034, 1.143, 23.036], [10.194, 8.81, 17.525], [8.015, 7.65, 14.913], [8.55, 1.02, 18.786], [3.076, 0.746, 20.913], [8.286, 10.233, 22.554], [3.156, 7.224, 18.851], [6.536, 5.019, 24.511], [0.91, 9.868, 15.18], [6.546, 0.643, 20.844], [8.487, 3.67, 18.545], [1.285, 10.234, 22.55], [10.121, 2.286, 19.008], [10.039, 7.83, 24.56], [4.688, 4.696, 20.456], [4.79, 8.979, 24.134], [1.284, 2.258, 22.742], [5.251, 9.592, 16.487], [7.331, 4.467, 12.85], [5.73, 2.952, 14.431], [1.096, 0.905, 18.745], [6.538, 6.392, 23.038], [4.787, 2.259, 22.744], [10.036, 6.394, 23.035], [6.537, 10.269, 24.512], [3.038, 10.271, 24.502], [6.36, 3.626, 20.079], [3.034, 2.581, 24.558], [3.03, 6.32, 20.884], [4.766, 10.334, 20.284], [3.713, 8.404, 17.314], [10.037, 2.58, 24.561], [10.065, 1.063, 20.911], [2.894, 3.618, 15.294], [9.037, 6.4, 13.102], [6.572, 7.487, 17.152], [3.806, 0.327, 15.897], [5.044, 3.859, 17.041], [9.039, 9.505, 15.735], [5.067, 0.364, 18.408], [10.482, 8.106, 13.548], [7.919, 2.904, 16.174], [7.788, 8.729, 19.428], [8.978, 6.272, 16.87], [9.992, 6.217, 20.934], [4.825, 5.97, 18.908], [2.021, 10.006, 17.16], [6.626, 2.117, 17.973], [2.882, 5.716, 17.178], [1.136, 6.5, 18.957], [6.703, 4.476, 10.633], [3.903, 4.819, 16.064], [7.119, 1.308, 11.777], [3.718, 1.682, 14.008], [5.182, 8.56, 14.789], [7.369, 3.668, 14.483]]}, "notes_on_the_results": {"known_limit": "Where our DFT code holds a lanthanide's 4f shell in the core, it uses pslibrary's PAW files with an added f projector. That projector was set by agreement with VASP, so a repeat in VASP isn't wholly independent. "}, "run_times": ["melt and quench of 2 cells with the learned potential PET-MAD, 64 runs (167 atoms): 3,200 to 5,192 s each on 4 vCPUs (AMD EPYC, Intel Xeon).", "r²SCAN relaxation in our DFT code, 128 runs (167 atoms): 168 to 844 s each on 16 vCPUs (AMD EPYC, Intel Xeon).", "HSE06 single point in our DFT code, 4 runs (167 atoms): 476 to 1,114 s each on 16 vCPUs (AMD EPYC, Intel Xeon)."]}